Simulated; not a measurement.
{"formula": "C12H22B12Cl12N4", "space_group": "P-1", "property": "electric field gradients and quadrupole couplings", "method": {"name": "r²SCAN+rVV10", "program": "dft", "known_error": "In our tests on 74 crystals, 83 quadrupole couplings of various elements lay typically 10% from the measured ones, and within 25% four times in five, though small ones can be far off."}, "notes": ["The gradients are for atoms at rest. Vzz is the tensor's principal value of largest size. A coupling is the size of eQVzz/h, for the isotope's tabulated quadrupole moment Q (Stone, IAEA, INDC(NDS)-0833, 2021). A site's number counts its element's sites in the structure's order.", "Our tests had no ²H, and no ¹⁴N in a molecule. Where water or a CH₃, NH₃ or NH₄ group turns, a measured coupling is an average, and can be far smaller.", "The remaining notes are on the crystal's structure and ground state.", "In a crystal of molecules, the gap in r²SCAN+rVV10 was typically 35 to 45% narrower than by G₀W₀ in our tests."], "values": {"sites": {"C1": {"Vzz_1e21_V_per_m2": 4.15, "asymmetry": 0.15}, "C2": {"Vzz_1e21_V_per_m2": -2.65, "asymmetry": 0.35}, "C3": {"Vzz_1e21_V_per_m2": 1.14, "asymmetry": 0.29}, "C4": {"Vzz_1e21_V_per_m2": -2.61, "asymmetry": 0.43}, "C5": {"Vzz_1e21_V_per_m2": -1.8, "asymmetry": 0.25}, "C6": {"Vzz_1e21_V_per_m2": 4.09, "asymmetry": 0.06}, "H1": {"Vzz_1e21_V_per_m2": 2.76, "asymmetry": 0.04, "isotope": "2H", "quadrupole_coupling_size_MHz": 0.191, "highest_NQR_line_MHz": 0.145}, "H2": {"Vzz_1e21_V_per_m2": 2.89, "asymmetry": 0.1, "isotope": "2H", "quadrupole_coupling_size_MHz": 0.2, "highest_NQR_line_MHz": 0.155}, "H3": {"Vzz_1e21_V_per_m2": 2.66, "asymmetry": 0.07, "isotope": "2H", "quadrupole_coupling_size_MHz": 0.184, "highest_NQR_line_MHz": 0.141}, "H4": {"Vzz_1e21_V_per_m2": 2.74, "asymmetry": 0.09, "isotope": "2H", "quadrupole_coupling_size_MHz": 0.19, "highest_NQR_line_MHz": 0.147}, "H5": {"Vzz_1e21_V_per_m2": 2.8, "asymmetry": 0.04, "isotope": "2H", "quadrupole_coupling_size_MHz": 0.193, "highest_NQR_line_MHz": 0.147}, "H6": {"Vzz_1e21_V_per_m2": 2.79, "asymmetry": 0.04, "isotope": "2H", "quadrupole_coupling_size_MHz": 0.193, "highest_NQR_line_MHz": 0.146}, "H7": {"Vzz_1e21_V_per_m2": 2.89, "asymmetry": 0.1, "isotope": "2H", "quadrupole_coupling_size_MHz": 0.2, "highest_NQR_line_MHz": 0.155}, "H8": {"Vzz_1e21_V_per_m2": 2.88, "asymmetry": 0.12, "isotope": "2H", "quadrupole_coupling_size_MHz": 0.199, "highest_NQR_line_MHz": 0.155}, "H9": {"Vzz_1e21_V_per_m2": 2.76, "asymmetry": 0.08, "isotope": "2H", "quadrupole_coupling_size_MHz": 0.191, "highest_NQR_line_MHz": 0.147}, "H10": {"Vzz_1e21_V_per_m2": 2.76, "asymmetry": 0.09, "isotope": "2H", "quadrupole_coupling_size_MHz": 0.191, "highest_NQR_line_MHz": 0.147}, "H11": {"Vzz_1e21_V_per_m2": 2.69, "asymmetry": 0.08, "isotope": "2H", "quadrupole_coupling_size_MHz": 0.186, "highest_NQR_line_MHz": 0.143}, "B1": {"Vzz_1e21_V_per_m2": 0.66, "asymmetry": 0.03, "isotope": "11B", "quadrupole_coupling_size_MHz": 0.647, "highest_NQR_line_MHz": 0.323}, "B2": {"Vzz_1e21_V_per_m2": 0.78, "asymmetry": 0.06, "isotope": "11B", "quadrupole_coupling_size_MHz": 0.763, "highest_NQR_line_MHz": 0.382}, "B3": {"Vzz_1e21_V_per_m2": 0.88, "asymmetry": 0.04, "isotope": "11B", "quadrupole_coupling_size_MHz": 0.863, "highest_NQR_line_MHz": 0.431}, "B4": {"Vzz_1e21_V_per_m2": 0.83, "asymmetry": 0.1, "isotope": "11B", "quadrupole_coupling_size_MHz": 0.816, "highest_NQR_line_MHz": 0.409}, "B5": {"Vzz_1e21_V_per_m2": 0.66, "asymmetry": 0.04, "isotope": "11B", "quadrupole_coupling_size_MHz": 0.652, "highest_NQR_line_MHz": 0.326}, "B6": {"Vzz_1e21_V_per_m2": 0.89, "asymmetry": 0.04, "isotope": "11B", "quadrupole_coupling_size_MHz": 0.876, "highest_NQR_line_MHz": 0.438}, "N1": {"Vzz_1e21_V_per_m2": -4.11, "asymmetry": 0.13, "isotope": "14N", "quadrupole_coupling_size_MHz": 2.03, "highest_NQR_line_MHz": 1.59}, "N2": {"Vzz_1e21_V_per_m2": -4.59, "asymmetry": 0.03, "isotope": "14N", "quadrupole_coupling_size_MHz": 2.27, "highest_NQR_line_MHz": 1.72}, "Cl1": {"Vzz_1e21_V_per_m2": 24.4, "asymmetry": 0.03, "Vzz_axis": "towards a neighbouring B", "isotope": "35Cl", "quadrupole_coupling_size_MHz": 48.2, "highest_NQR_line_MHz": 24.1}, "Cl2": {"Vzz_1e21_V_per_m2": 24.0, "asymmetry": 0.03, "Vzz_axis": "towards a neighbouring B", "isotope": "35Cl", "quadrupole_coupling_size_MHz": 47.4, "highest_NQR_line_MHz": 23.7}, "Cl3": {"Vzz_1e21_V_per_m2": 23.7, "asymmetry": 0.05, "Vzz_axis": "towards a neighbouring B", "isotope": "35Cl", "quadrupole_coupling_size_MHz": 46.8, "highest_NQR_line_MHz": 23.4}, "Cl4": {"Vzz_1e21_V_per_m2": 23.8, "asymmetry": 0.04, "Vzz_axis": "towards a neighbouring B", "isotope": "35Cl", "quadrupole_coupling_size_MHz": 47.0, "highest_NQR_line_MHz": 23.5}, "Cl5": {"Vzz_1e21_V_per_m2": 24.3, "asymmetry": 0.04, "Vzz_axis": "towards a neighbouring B", "isotope": "35Cl", "quadrupole_coupling_size_MHz": 48.0, "highest_NQR_line_MHz": 24.0}, "Cl6": {"Vzz_1e21_V_per_m2": 23.7, "asymmetry": 0.03, "Vzz_axis": "towards a neighbouring B", "isotope": "35Cl", "quadrupole_coupling_size_MHz": 46.8, "highest_NQR_line_MHz": 23.4}}}, "structure": {"cell": {"a": 9.432, "b": 9.471, "c": 9.982, "alpha": 104.23, "beta": 107.63, "gamma": 103.06}, "sites": [["C", "2i", 0.05, 0.272, 0.3192], ["C", "2i", 0.0879, 0.011, 0.2731], ["C", "2i", 0.0489, 0.7453, 0.5877], ["C", "2i", 0.2135, 0.9601, 0.2866], ["C", "2i", 0.3016, 0.2136, 0.3679], ["C", "2i", 0.5047, 0.0867, 0.3672], ["H", "2i", 0.0246, 0.2788, 0.5284], ["H", "2i", 0.0357, 0.0515, 0.7684], ["H", "2i", 0.0228, 0.7543, 0.7979], ["H", "2i", 0.1317, 0.3885, 0.3593], ["H", "2i", 0.1141, 0.664, 0.5927], ["H", "2i", 0.1342, 0.861, 0.6317], ["H", "2i", 0.2204, 0.8453, 0.2567], ["H", "2i", 0.379, 0.3308, 0.4112], ["H", "2i", 0.4127, 0.8244, 0.5282], ["H", "2i", 0.5098, 0.9739, 0.3692], ["H", "2i", 0.4669, 0.8928, 0.7259], ["B", "2i", 0.3016, 0.4619, 0.9239], ["B", "2i", 0.3864, 0.3492, 0.0236], ["B", "2i", 0.41, 0.5439, 0.1206], ["B", "2i", 0.3979, 0.3399, 0.8478], ["B", "2i", 0.4352, 0.6545, 0.0031], ["B", "2i", 0.4288, 0.5274, 0.8351], ["N", "2i", 0.1457, 0.1693, 0.3236], ["N", "2i", 0.3456, 0.0884, 0.3465], ["Cl", "2i", 0.0937, 0.4227, 0.8453], ["Cl", "2i", 0.2661, 0.1863, 0.0434], ["Cl", "2i", 0.3181, 0.5895, 0.2519], ["Cl", "2i", 0.286, 0.171, 0.686], ["Cl", "2i", 0.3675, 0.8163, 0.0033], ["Cl", "2i", 0.3553, 0.5533, 0.6577]], "relaxed_in": "r²SCAN+rVV10", "starting_structure": "a measured one from the Crystallography Open Database"}, "ground_state": {"method": "r²SCAN+rVV10", "program": "dft", "energy_above_hull_meV_per_atom": 157, "magnetic_order": "none"}, "notes_on_the_results": {"notes": ["By Löwdin's projections, Cl1's p orbital along the axis of Vzz holds 1.45 electrons, and the two across it 1.92 each on average; Cl2's p orbital along the axis of Vzz holds 1.46 electrons, and the two across it 1.92 each on average; Cl5's p orbital along the axis of Vzz holds 1.45 electrons, and the two across it 1.92 each on average. These counts move charge from anions to cations, so they compare only between sites with like neighbours, and to about 0.03 electron. In our tests such counts followed large changes of a gradient, but not always those of about 10%."]}, "run_times": {"this_property": ["r²SCAN+rVV10 single point with electric field gradients (62 atoms, 4×4×4 k-mesh): 53 s on 16 vCPUs (Intel Xeon).", "r²SCAN+rVV10 single point (62 atoms, 4×4×4 k-mesh): 2.1 min on 16 vCPUs (Intel Xeon).", "Together these used 47 vCPU-minutes."]}}